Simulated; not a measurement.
{"formula": "Ni2As2O7", "space_group": "C2/m", "property": "surface energy and band edges", "of": {"face": "(1 1 0)", "termination": "2 O, with Ni at 0.46 Å beneath it as cut"}, "method": {"name": "r²SCAN+U (U = 2.4 eV on Ni) on a slab", "program": "dft", "known_error": "Magnets with a gap are untested, and on ten faces of other crystals ionisation energies were on average 0.8 eV too low in r²SCAN and 0.4 eV off in HSE06, and up to 1.7 and 1.1 too low. No slab in those tests had a U."}, "notes": ["The slab was started in the crystal's magnetic order, and no other was tried at the face.", "The band edges are the crystal's own, and leave out the face's states in the gap.", "The moments are sizes, for each element's outermost atoms, however deep those lie. Each is within a sphere whose radius is about 0.4 of its atom's shortest bond, so a change in that bond at the face changes the value by that alone.", "The cut breaks 15.9 Ni–O (2.07 to 2.15 Å) bonds per nm², for the two new faces together.", "With a U, the d or f electrons at a face may have several states, and no other was sought.", "The slab is bare and stoichiometric. A learned potential (PET-OMat) chose its cut and starting positions, from which r²SCAN+U relaxed it, with its middle held. A reconstruction may have been missed.", "The remaining notes are on the crystal's structure and ground state.", "A real form can lie above another if it is made at high pressure or temperature. DFT can also misrank two forms, as r²SCAN puts rutile above anatase, and hcp Co above bcc.", "In our tests on oxides of divalent Mn or Ni, the gap in r²SCAN with a U was mostly too narrow, by up to 1.8 eV.", "r²SCAN+U can choose the wrong magnetic order, or give one to a crystal that really has none."], "caution": "Some of these results are doubtful; see the notes after them.", "structure": {"cell": {"a": 6.466, "b": 8.506, "c": 4.752, "beta": 101.93}, "sites": [["Ni", "4g", 0, 0.3123, 0], ["As", "4i", 0.2381, 0, 0.4014], ["O", "2c", 0, 0, 0.5], ["O", "4i", 0.402, 0, 0.7286], ["O", "8j", 0.2385, 0.1668, 0.2131]], "relaxed_in": "r²SCAN+U (U = 2.4 eV on Ni)", "starting_structure": "a calculated one from the Materials Project", "slab": {"atoms": 88, "thickness_A": 20.3, "surface_cell": {"a": 5.34, "b": 9.5, "gamma": 82.8}}}, "values": {"surface_energy_J_per_m2": 0.65, "ionisation_energy_eV": 8.12, "electron_affinity_eV": 4.6, "gap_at_face_eV": 3.12, "filled_surface_states_above_valence_top_eV": 0.4, "tensile_surface_stress_averaged_over_directions_N_per_m": 2.4, "outer_atoms_move_out_from_slab_middle_A": {"O": {"least": -0.2, "greatest": 0.13}}, "moment_within_spheres_of_topmost_atoms_μB": {"Ni": 1.68}, "their_moment_within_spheres_in_the_crystal_μB": {"Ni": 1.73}}, "ground_state": {"method": "r²SCAN+U", "program": "dft", "energy_above_hull_meV_per_atom": 34, "magnetic_order": "antiferromagnetic"}, "notes_on_the_results": {"notes": ["Relaxed in a learned potential, the crystal itself gains a little by distorting, which may have lowered this surface energy by up to 0.05 J/m².", "A calculation of the band edges in HSE06 failed.", "The remaining notes are on the crystal's structure and ground state.", "Another structure of this formula, a measured one (COD 2104873) in space group P1, lies 9 meV per atom below the crystal."]}, "run_times": {"this_property": ["The learned potential PET-OMat, first guess at the structure, which DFT may not use (22 atoms): 11 s on 4 vCPUs (Intel Xeon).", "The learned potential PET-OMat, screening and relaxations of candidate slabs, 4 runs: from 2.2 min (at most 96 atoms, 1 face) to 7.9 min (at most 96 atoms, 10 faces) on 16 vCPUs (AMD EPYC), summing to 20 min.", "r²SCAN+U relaxation in a fixed cell, 6 runs (6 k-points, spin-polarised, cell with vacuum): from 56 s (66 atoms, 5 steps) to 3.8 min (132 atoms, 7 steps) on 16 vCPUs (AMD EPYC), summing to 13 min.", "r²SCAN+U single point, 12 runs (spin-polarised): from 13 s (22 atoms, 60 k-points) to 3.2 min (132 atoms, 8 k-points, cell with vacuum) on 16 vCPUs (AMD EPYC), summing to 14 min.", "r²SCAN+U single point with band energies, 3 runs (spin-polarised, cell with vacuum): from 3.0 min (88 atoms, 12 k-points, bands at 22 k-points) to 7.5 min (132 atoms, 8 k-points, bands at 22 k-points) on 16 vCPUs (AMD EPYC), summing to 14 min.", "r²SCAN+U single point with band energies, 2 runs (22 atoms, 30 k-points, bands at 1 k-point, spin-polarised): 16 s each on 4 vCPUs (AMD EPYC).", "HSE06 single point with band energies (22 atoms, 30 k-points, bands at 3 k-points, spin-polarised): 67 s on 16 vCPUs (AMD EPYC).", "HSE06 single point, unfinished, 2 runs (66 atoms, spin-polarised, cell with vacuum): 7.5 h (6 k-points) and 7.5 h (4 k-points) on 16 vCPUs (AMD EPYC).", "HSE06 single point (88 atoms, 3 k-points, spin-polarised, cell with vacuum): 76 min on 32 vCPUs (AMD EPYC).", "Together these used 297 vCPU-hours.", "These runs were for 3 cuts of its faces together."]}}